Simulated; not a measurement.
{"formula": "SrAgAl3", "space_group": "Cmcm", "property": "electric field gradients and quadrupole couplings", "method": {"name": "r²SCAN", "program": "dft", "known_error": "In our tests on 74 crystals, 83 quadrupole couplings of various elements lay typically 10% from the measured ones, and within 25% four times in five, though small ones can be far off."}, "notes": ["The gradients are for atoms at rest. Vzz is the tensor's principal value of largest size. A coupling is the size of eQVzz/h, for the isotope's tabulated quadrupole moment Q (Stone, IAEA, INDC(NDS)-0833, 2021). A site's number counts its element's sites in the structure's order."], "caution": "Some of these results are doubtful; see the notes after them.", "values": {"sites": {"Sr": {"Vzz_1e21_V_per_m2": 2.58, "asymmetry": 0.06, "isotope": "87Sr", "quadrupole_coupling_size_MHz": 19.0, "highest_NQR_line_MHz": 3.17}, "Ag": {"Vzz_1e21_V_per_m2": 5.12, "asymmetry": 0.09}, "Al1": {"Vzz_1e21_V_per_m2": -0.47, "asymmetry": 0.95, "Vzz_axis": "along b (towards a neighbouring Ag)", "isotope": "27Al", "quadrupole_coupling_size_MHz": 1.67, "highest_NQR_line_MHz": 0.445}, "Al2": {"Vzz_1e21_V_per_m2": -1.07, "asymmetry": 0.22, "Vzz_axis": "at 66° to its shortest bond (to Ag)", "isotope": "27Al", "quadrupole_coupling_size_MHz": 3.8, "highest_NQR_line_MHz": 1.13}}}, "structure": {"cell": {"a": 6.291, "b": 11.361, "c": 6.093}, "sites": [["Sr", "4c", 0, 0.2442, 0.25], ["Ag", "4c", 0, 0.8763, 0.25], ["Al", "4c", 0, 0.6451, 0.25], ["Al", "8e", 0.267, 0, 0]], "relaxed_in": "r²SCAN", "starting_structure": "a calculated one from the Open Quantum Materials Database"}, "ground_state": {"method": "r²SCAN", "program": "dft", "energy_above_hull_meV_per_atom": 0, "magnetic_order": "none"}, "notes_on_the_results": {"notes": ["At Al1, a coarser mesh of k-points changes the gradient by 6%.", "By Löwdin's projections, Al1's p orbital along the axis of Vzz holds 0.83 electrons, and the two across it 0.76 each on average; Al2's p orbital along the axis of Vzz holds 0.80 electrons, and the two across it 0.72 each on average. These counts move charge from anions to cations, so they compare only between sites with like neighbours, and to about 0.03 electron. In our tests an imbalance of under 0.2 electron followed the gradient poorly.", "At Sr and Ag, a coarser mesh of k-points may change the gradient by up to a quarter, or by 0.04 × 10²¹ V/m² where it is small.", "Where the asymmetry is near 1, Vzz's sign and axis say little."]}, "run_times": {"this_property": ["r²SCAN single point with electric field gradients, 2 runs (10 atoms): 5 s (900 k-points) and 23 s (1,792 k-points) on 16 vCPUs (AMD EPYC).", "r²SCAN single point (10 atoms, 384 k-points): 29 s on 16 vCPUs (AMD EPYC).", "Together these used 15 vCPU-minutes."]}}